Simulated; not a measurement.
{"title": "HBr turning OH into H₂O, on hydroxylated α-Al₂O₃(0001), with 15.3 bridging OH per nm²", "sort": "an anion's removal by an acid", "process": "chemical etching, by neutral molecules or atoms in a vacuum, with no ions, light or solvent", "equation": "*Al + *OH + HBr(g) → *Al–Br + H₂O(g)", "notation": "A star marks an atom that is bound to the rest of the solid, a dot a dangling bond, and (g) one molecule or atom in the gas.", "surface": "hydroxylated α-Al₂O₃(0001), with 15.3 bridging OH per nm².", "molecules": ["HBr, hydrogen bromide"], "series": [{"series": "A molecule parts over two of the surface's atoms (the proton's relay: none; the surface: hydroxylated α-Al₂O₃(0001), with 15.3 bridging OH per nm²; the atoms to which its halves are drawn: Al and OH)", "what_changes": "the etchant", "here": "HBr"}, {"series": "A molecule parts over two of the surface's atoms (the etchant: HBr; the proton's relay: none; the atoms to which its halves are drawn: a cation and OH)", "what_changes": "the surface and its site", "here": "hydroxylated α-Al₂O₃(0001), with 15.3 bridging OH per nm²; Al and OH"}], "method": {"slab": "The slab was cut from the bulk crystal, with 4 Al–O₃–Al layers, of which the lowest is held. Each outer Al was replaced by three H. Its back is bare and relaxed. For this record DFT relaxed all but the 35 held atoms of the slab's 154 (Al₄₉H₂₁O₈₄), in a periodic cell of 12.58 by 12.58 Å at 120° (1.37 nm²) that is 22.5 Å high.", "dft": "Plane-wave PAW DFT, with a cutoff of 540 eV (around which the plane waves fade out), the Γ point alone, Gaussian smearing of 0.01 eV and a dipole correction. Each gas is one molecule in a box, at the same cutoff. Structures were converged on r²SCAN+rVV10's own forces, to 0.03 eV/Å unless a doubt says otherwise, by our optimiser, in which a learned potential only chooses the next point. Each energy is then a single point with a search for lower electronic states, magnetic ones included. The values in HSE06-D3(BJ), rev-vdW-DF2, RPBE and ωB97M-V are such single points on r²SCAN+rVV10's structures, and not those methods' own minima or saddles. RPBE has no dispersion term, so can put a state that dispersion binds, as it does a large adsorbed molecule, far too high. The values on a finer k-mesh are single points on the same structures.", "search": "Paths were searched with the potential PET-MAD (PET-MAD-S 1.6, learned from r²SCAN without spin), with D3(BJ) added. From 12 choices of reacting atoms it relaxed 128 poses with the bonds half made, tried to climb from 14 of them to saddles, and drove the bonds from 16 other starts, and found 12 paths, repeats included. The choices were of these sorts: over two bonded atoms; over two atoms that aren't bonded. 3 of the lowest paths were then tried in DFT. The record gives one that runs downhill from the gas if there is one, and otherwise the lowest, preferring those without side reactions. A lower path, or another reaction altogether, may exist. Any barrier between the gas and the path's start wasn't searched for in DFT. Beside those counts, a second search from 33 new starts, with another learned potential, offered DFT no further path. The lowest product was also sought by a second search, from new starts.", "zero_point_terms": "They are harmonic, from the vibrations of 20 atoms at and around the reacting bonds, with all the others held.", "warnings": "The optimiser's points go through the program's interface for dynamics, which can warn of a trajectory's energy whenever the search jumps to an unrelated structure. A real change of electronic state at a given structure shows against its single point, and is then listed as a doubt."}, "known_errors": ["This sort of step hasn't been checked against measurements. Where 17 saddles from the same search were set against experiments, mostly for small molecules on silicon and metals, r²SCAN+rVV10's energy from the gas was off by 0.38 eV on average (70% of their mean size), and too low in 16.", "In a random 44 steps with a whole barrier, a harder search from another seed moved that by a mean 0.04 eV (3%), and lowered no highest saddle by over 0.05 eV, but in two it found only a barrier 0.3 or 0.5 eV (5 or 48%) higher. Of eight with a partial or stray path, it lowered one by 1.05 eV (75% of those barriers' mean). Of 11 with no barrier, it gave a saddle in one. ", "Energies are electronic ones, extrapolated to no smearing, with no zero-point, thermal or entropy terms and no spin–orbit coupling. They hold for this slab and coverage, and the slab's size wasn't varied for this case."], "doubts": ["Some of these results are doubtful; see the notes after them."], "reacting_bonds": {"mechanism_searched": "The molecule's Br goes to Al. Its H goes to OH, which leaves as H₂O.", "site_and_mechanism": "over two atoms that aren't bonded", "bonds_to_form": ["Al106–Br155", "O131–H156"], "bonds_to_break": ["Br155–H156"], "bonds_free_to_break_or_stay": ["O131–Al103", "O131–Al112"]}, "outcome": "No saddle was found, and the barrier is unknown. The atoms were dragged into the product's bonding, and fell out of it when they were let go. The path ends -0.13 eV from the products apart, with a force of 2.0 eV/Å, so it may rise well above them.", "values": [{"quantity": "barrier", "definition": "No saddle was found, in r²SCAN+rVV10. The other methods didn't test that.", "eV": null}, {"quantity": "reaction energy", "definition": "The energy of the products apart less that of the reactants apart. It's negative where the step releases energy. The surface after was relaxed from this path's end, and may not be in its lowest form.", "eV": {"r²SCAN+rVV10": 0.34, "HSE06-D3(BJ)": 0.11, "rev-vdW-DF2": 0.28, "RPBE": 0.25, "ωB97M-V": 0.31, "r²SCAN+rVV10 on a finer k-mesh": 0.34}, "agreement": "The slab's 4 methods with dispersion agree on the sign, and span 0.23 eV, or 68% of r²SCAN+rVV10's value. RPBE, without dispersion, has the same sign as r²SCAN+rVV10.", "zero_point_term_to_add_eV": {"r²SCAN+rVV10": 0.01}}], "states": {"about": "All of these are r²SCAN+rVV10's, unless a key names another method. An atom's number is its place in the cell, and a bonded neighbour is any atom within about 1.3 times the sum of the covalent radii, which at a saddle can be a mere contact. Energies count from the surface before the step, with any arriving gas far away. Stiff vibrations are the harmonic ones above 1300 cm⁻¹, of the atoms around the reacting bonds alone. A slab's gap and edges are those of the whole thin slab at its k-points, surface states and underside included, so they aren't the material's own. Where a molecule has no bound empty level, its LUMO is a state of its box. The dipole is the whole cell's, and is positive where its positive end is on top.", "in_order": [{"state": "the surface before the step", "is": "a minimum", "lengths_Å": {"O131–Al103": 1.93, "O131–Al112": 1.82}, "stiff_vibrations_per_cm": [3614], "bonded_neighbours_Å": {"Al103": "O95 1.89, O89 1.89, O84 1.89, O131 1.93, O124 1.93, O117 1.94", "Al106": "O132 1.82, O120 1.82, O117 1.83, O96 1.91, O85 1.94, O84 1.95", "Al112": "O131 1.82, O126 1.82, O116 1.83, O95 1.91, O91 1.94, O83 1.95", "O131": "H154 0.97, Al112 1.82, Al103 1.93"}, "bader_charges_e": {"Al103": 2.6, "Al106": 2.6, "Al112": 2.6, "O131": -1.5}, "gap_eV": {"r²SCAN+rVV10": 5.0, "HSE06-D3(BJ)": 5.69}, "band_edges_from_the_vacuum_eV": {"r²SCAN+rVV10": {"highest_filled": -5.57, "lowest_empty": -0.57}, "HSE06-D3(BJ)": {"highest_filled": -6.32, "lowest_empty": -0.63}}, "dipole_e_Å": 0.84}, {"state": "the arriving gas", "is": "a molecule of HBr", "lengths_Å": {"Br155–H156": 1.42}, "stiff_vibrations_per_cm": [2637], "bonded_neighbours_Å": {"Br155": "H156 1.42", "H156": "Br155 1.42"}, "bader_charges_e": {"Br155": -0.13, "H156": 0.13}, "homo_lumo_gap_eV": {"r²SCAN+rVV10": 6.8, "HSE06-D3(BJ)": 7.31}}, {"state": "the path's start", "is": "a minimum", "energy_eV": -1.19, "lengths_Å": {"Al106–Br155": 4.64, "O131–H156": 1.05, "Br155–H156": 1.94, "O131–Al103": 2.11, "O131–Al112": 1.9}, "stiff_vibrations_per_cm": [1617, 2372, 3271], "bonded_neighbours_Å": {"Al103": "O89 1.84, O84 1.87, O95 1.88, O117 1.90, O124 1.90, O131 2.11", "Al106": "O117 1.80, O132 1.81, O120 1.82, O96 1.93, O85 1.94, O84 1.96", "Al112": "O116 1.81, O126 1.81, O83 1.89, O131 1.90, O95 1.90, O91 1.91", "O131": "H154 0.99, H156 1.05, Al112 1.90, Al103 2.11", "Br155": "none", "H156": "O131 1.05"}, "bader_charges_e": {"Al103": 2.6, "Al106": 2.6, "Al112": 2.6, "O131": -1.41, "Br155": -0.73, "H156": 0.59, "sum over the atoms from the gas": -0.14}, "gap_eV": {"r²SCAN+rVV10": 4.95, "HSE06-D3(BJ)": 5.45}, "dipole_e_Å": -0.08}, {"state": "the path's end", "is": "no minimum, but the point to which the atoms were dragged", "energy_eV": 0.21, "lengths_Å": {"Al106–Br155": 3.01, "O131–H156": 0.97, "Br155–H156": 2.82, "O131–Al103": 2.26, "O131–Al112": 1.97}}, {"state": "the surface after the step", "is": "a minimum", "lengths_Å": {"Al106–Br155": 4.15}, "bonded_neighbours_Å": {"Al103": "O89 1.78, O95 1.84, O84 1.85, O117 1.88, O124 1.91", "Al106": "O120 1.79, O132 1.81, O117 1.81, O85 1.94, O96 1.96, O84 1.97", "Al112": "O126 1.80, O116 1.80, O83 1.87, O91 1.90, O95 1.91, Br155 2.91", "Br155": "Al112 2.91"}, "bader_charges_e": {"Al103": 2.58, "Al106": 2.6, "Al112": 2.57, "Br155": -0.78}, "gap_eV": {"r²SCAN+rVV10": 5.1, "HSE06-D3(BJ)": 5.65}, "band_edges_from_the_vacuum_eV": {"r²SCAN+rVV10": {"highest_filled": -6.16, "lowest_empty": -1.06}, "HSE06-D3(BJ)": {"highest_filled": -6.68, "lowest_empty": -1.03}}, "dipole_e_Å": 0.14, "other_bonds_since_the_reactants": "Al112–Br155 formed"}, {"state": "the leaving gas", "is": "a molecule of H₂O", "lengths_Å": {"O131–H156": 0.96}, "stiff_vibrations_per_cm": [1642, 3810, 3912], "bonded_neighbours_Å": {"O131": "H156 0.96, H154 0.96", "H156": "O131 0.96"}, "bader_charges_e": {"O131": -1.14, "H156": 0.57}, "homo_lumo_gap_eV": {"r²SCAN+rVV10": 7.22, "HSE06-D3(BJ)": 7.97}}]}, "structures": {"about": "Positions in Å of the reacting groups and the atoms that hold them, with the vacuum along +z. The minima and saddles are r²SCAN+rVV10's. The slab is periodic in its plane, so two bonded atoms may be printed a cell apart.", "the path's start": "O83 7.46 4.78 10.45; O84 6.56 9.44 10.47; O85 7.40 11.84 10.47; O89 3.79 8.75 10.44; O91 8.30 7.19 10.48; O95 5.81 6.72 10.48; O96 4.90 11.37 10.46; Al103 5.33 8.32 11.33; Al106 6.27 10.90 11.74; Al112 7.20 6.19 11.68; O116 6.05 5.14 12.61; O117 5.14 9.76 12.56; O120 7.81 10.41 12.57; O124 4.25 7.35 12.54; O126 8.72 5.76 12.56; O131 6.89 7.80 12.64; O132 5.86 12.43 12.63; H154 7.66 8.43 12.62; Br155 5.71 8.05 15.36; H156 6.54 7.80 13.63", "the surface after the step": "O83 7.46 4.78 10.45; O84 6.57 9.41 10.45; O85 7.40 11.84 10.45; O89 3.75 8.76 10.42; O91 8.27 7.20 10.53; O95 5.83 6.74 10.52; O96 4.91 11.34 10.47; Al103 5.28 8.35 11.23; Al106 6.32 10.88 11.74; Al112 7.20 6.15 11.70; O116 6.03 5.10 12.57; O117 5.26 9.66 12.57; O120 7.86 10.50 12.59; O124 4.26 7.34 12.49; O126 8.73 5.76 12.57; O132 5.87 12.40 12.61; Br155 6.90 7.59 14.21"}, "notes_on_the_results": {"doubts": ["The path's start is a minimum at -1.19 eV in r²SCAN+rVV10, in which Br155–H156 parted already. No saddle was located for that, and the path covers only the way on from there.", "One of the potential's lowest adsorbed complexes reacted as DFT relaxed it, by this step or another, so there may be a way with no barrier."]}, "run_times": ["search for the step's paths with the learned potential PET-MAD and D3(BJ) (156 atoms): 3,915 s on 16 vCPUs (Intel Xeon).", "starts for a second search with the learned potential PET-MAD and D3(BJ) (156 atoms): 437 s on 8 vCPUs (AMD EPYC).", "searches for saddles and their ends with a learned potential, and not DFT (156 atoms): 86 s on one shared H100.", "r²SCAN+rVV10 relaxation, with the learned potential PET-MAD choosing the steps, 8 runs (153 to 156 atoms): 32 to 94 s each on 16 vCPUs (AMD EPYC, Intel Xeon).", "r²SCAN+rVV10 single point, with a search for lower electronic states, 12 runs (153 to 156 atoms): 37 to 219 s each on 16 vCPUs (AMD EPYC, Intel Xeon, Intel Xeon 6975P-C).", "r²SCAN+rVV10 relaxation of a molecule in the DFT code, with the learned potential PET-MAD choosing the steps, 2 runs (2 to 3 atoms): 13 to 17 s each on 8 vCPUs (AMD EPYC).", "r²SCAN+rVV10 single point of a molecule in the DFT code, with a search for lower electronic states, 4 runs (2 to 3 atoms): 14 to 18 s each on 8 vCPUs (AMD EPYC).", "r²SCAN+rVV10 search for saddles and their ends in the DFT code, with the learned potential PET-MAD choosing the steps (156 atoms): 1,346 s on 16 vCPUs (AMD EPYC).", "search for the lowest product with the learned potential PET-MAD and D3(BJ) (156 atoms): 578 s on 16 vCPUs (AMD EPYC).", "first guesses at the step's saddles with the learned potential PET-MAD and D3(BJ) (156 atoms): 393 s on 16 vCPUs (AMD EPYC).", "relaxations with a learned potential, and not DFT (153 atoms): 24 s on one shared H100.", "checks of the proposed structures with the learned potential PET-MAD and D3(BJ) (156 atoms): 31 s on 8 vCPUs (AMD EPYC).", "relaxations with the learned potential PET-MAD and D3(BJ) (153 atoms): 88 s on 8 vCPUs (AMD EPYC).", "rev-vdW-DF2 single point, with a search for lower electronic states, 2 runs (153 to 154 atoms): 28 to 38 s each on 16 vCPUs (AMD EPYC).", "RPBE single point, with a search for lower electronic states, 2 runs (153 to 154 atoms): 19 to 21 s each on 16 vCPUs (AMD EPYC).", "HSE06-D3(BJ) single point, with a search for lower electronic states, 2 runs (153 to 154 atoms): 15 to 18 s each on one H200.", "ωB97M-V single point, with a search for lower electronic states, 2 runs (153 to 154 atoms): 18 to 25 s each on one H200.", "rev-vdW-DF2 single point of a molecule in the DFT code, with a search for lower electronic states, 2 runs (2 to 3 atoms): 10 to 11 s each on 8 vCPUs (AMD EPYC).", "RPBE single point of a molecule in the DFT code, with a search for lower electronic states, 2 runs (2 to 3 atoms): 6 s each on 8 vCPUs (AMD EPYC).", "HSE06-D3(BJ) single point of a molecule in the DFT code, with a search for lower electronic states, 2 runs (2 to 3 atoms): 11 to 13 s each on 8 vCPUs (AMD EPYC).", "ωB97M-V single point of a molecule in the DFT code, with a search for lower electronic states, 2 runs (2 to 3 atoms): 32 to 33 s each on 8 vCPUs (AMD EPYC).", "rev-vdW-DF2 single points on 2 structures in the DFT code, with a search for lower electronic states (156 atoms): 61 s on 16 vCPUs (AMD EPYC).", "RPBE single points on 2 structures in the DFT code, with a search for lower electronic states (156 atoms): 41 s on 16 vCPUs (AMD EPYC).", "HSE06-D3(BJ) single points on 2 structures in the DFT code, with a search for lower electronic states (156 atoms): 23 s on one H200.", "ωB97M-V single points on 2 structures in the DFT code, with a search for lower electronic states (156 atoms): 60 s on one H200.", "r²SCAN+rVV10 single points on 2 structures in the DFT code, with a search for lower electronic states (156 atoms): 167 s on 16 vCPUs (AMD EPYC).", "r²SCAN+rVV10 force constants by finite differences in the DFT code, 3 runs (153 to 156 atoms): 523 to 640 s each on 16 vCPUs (AMD EPYC).", "r²SCAN+rVV10 force constants by finite differences in the DFT code, 2 runs (2 to 3 atoms): 20 to 35 s each on 8 vCPUs (AMD EPYC)."]}